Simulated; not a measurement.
{"formula": "TiCo2Zn", "space_group": "Fm-3m", "property": "magnetic ordering temperature, exchange couplings and magnons", "method": {"name": "r²SCAN linear response, with a classical Monte Carlo", "program": "The DFT code and UppASD 6.0.2"}, "notes": ["The spins are turned slightly, with all the electrons free to relax, and the energy is mapped on E = −Σ J e·e over pairs of unit vectors, so a positive J favours parallel spins.", "The Curie–Weiss temperature is much rougher than an ordering temperature, and can have the wrong sign where couplings compete.", "A coupling's neighbours are the number of such pairs that an atom of its first site has, on average.", "The remaining notes are on the crystal's structure and ground state.", "r²SCAN can give a metal moments that are too large, or that the real one lacks, and can choose the wrong order."], "caution": "Some of these results are doubtful; see the notes after them.", "values": {"neel_temperature_K": 379, "mean_field_temperature_K": 488, "curie_weiss_temperature_K": -204, "model_keeps_the_order": true, "magnon_bandwidth_meV": 389, "fastest_magnon_speed_km_per_s": 91, "mean_spins_by_hirshfeld_partitioning_μB": {"Co": 1.1}, "chief_couplings": [{"pair": "Co–Co", "distance_Å": 2.9, "neighbours": 4, "spins": "parallel", "J_meV": 12.3}, {"pair": "Co–Co", "distance_Å": 2.9, "neighbours": 2, "spins": "opposed", "J_meV": -1.9}, {"pair": "Co–Co", "distance_Å": 4.1, "neighbours": 12, "spins": "67% opposed", "J_meV": -5.8}, {"pair": "Co–Co", "distance_Å": 5.03, "neighbours": 8, "spins": "opposed", "J_meV": -8.9}, {"pair": "Co–Co", "distance_Å": 5.8, "neighbours": 4, "spins": "parallel", "J_meV": 7.0}, {"pair": "Co–Co", "distance_Å": 5.8, "neighbours": 2, "spins": "parallel", "J_meV": -3.6}, {"pair": "Co–Co", "distance_Å": 6.49, "neighbours": 16, "spins": "half opposed", "J_meV": 0.6}, {"pair": "Co–Co", "distance_Å": 6.49, "neighbours": 8, "spins": "parallel", "J_meV": -0.1}, {"pair": "Co–Co", "distance_Å": 7.11, "neighbours": 16, "spins": "opposed", "J_meV": 1.0}, {"pair": "Co–Co", "distance_Å": 7.11, "neighbours": 8, "spins": "parallel", "J_meV": 0.2}, {"pair": "Co–Co", "distance_Å": 8.7, "neighbours": 30, "spins": "33% opposed", "J_meV": {"from": -1.5, "to": 0.1}}]}, "structure": {"cell": {"a": 5.803}, "sites": [["Ti", "4a", 0, 0, 0], ["Co", "8c", 0.25, 0.25, 0.25], ["Zn", "4b", 0.5, 0.5, 0.5]], "relaxed_in": "r²SCAN", "starting_structure": "a calculated one from the Open Quantum Materials Database"}, "ground_state": {"method": "r²SCAN", "program": "dft", "energy_above_hull_meV_per_atom": 0, "magnetic_order": "antiferromagnetic"}, "notes_on_the_results": {"notes": ["The state that began with all its spins parallel has lost its moments, and lies 40 meV per spin above this order in r²SCAN, which is far less than parallel spins do in the model. So its spins don't follow the model, and none of these values can be relied on.", "In this calculation it is a metal. The spins of Co are given the atoms' own moments, by Hirshfeld's partitioning, since the DFT code's figure for the moment that turns with each is much smaller, or of the other sign. The magnons depend on that choice, and are rough.", "All of one atom's couplings add up to: Co +159 meV. In such a sum each counts as positive where it favours this order. The model fades them out between 12 and 24 Å, and each sum is of the faded ones, though the chief couplings are given whole. Pairs that the crystal's symmetry relates have different couplings in this order, which no Heisenberg model on a rigid lattice would give. One cause may be that the order strains the cell, so that the pairs' lengths differ from those listed by up to 0.11 Å. The couplings are therefore averaged for all but the magnons, and then add up to: Co +126 meV. In the model, parallel spins lie 89 meV per spin above this order, with the structure held.", "In the model this order is stable against every small turn, so no spiral, canting or other order lies lower.", "Moments this small change their size as they turn, which the model leaves out, so the temperatures may be wrong by a factor of two or more. Couplings that oppose this order cancel 35% of those that favour it. The Monte Carlo's figure is sensitive to errors in that share.", "The magnons are from linear spin-wave theory without anisotropy. The higher magnons would be broadened by the electrons' spin flips. The model holds these small moments at a fixed size, so its magnons may be far off.", "The response is on a k-mesh of 864 points, with a smearing of 0.1 eV.", "A metal's distant couplings converge slowly. In our test on 142 metals of up to 16 atoms, by the force theorem, a k-mesh 1.5 times as fine, with the couplings faded out by 36 Å, changed the mean-field temperature by a median 1%. It changed those stiffnesses and magnon speeds that we would give as values by a median 3%, and one in ten by over 14%, and it reversed the order's stability against small turns in 9 of the metals.", "The remaining notes are on the crystal's structure and ground state.", "In its magnetic order, a distortion strains the crystal by up to 1.9%, which is averaged out in the structure that is given."]}, "run_times": {"this_property": ["r²SCAN single point (8 atoms, 150 k-points, spin-polarised, light settings): 11 s on 4 vCPUs (AMD EPYC).", "r²SCAN single point with exchange couplings (8 atoms, 864 k-points, spin-polarised): 12 min on 8 vCPUs (Intel Xeon).", "UppASD, classical Heisenberg Monte Carlo temperature scan with the model's ground state and spin waves (4 spins and 4,776 couplings per cell, supercells of some thousands of spins): 8.8 min on 4 vCPUs (AMD EPYC).", "Together these used 2.2 vCPU-hours."]}}